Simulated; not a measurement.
{"formula": "Ga2SbSe4", "space_group": "P4/nnc", "property": "band gap under pressure", "method": {"name": "r²SCAN+rVV10, from cells of slightly less and more volume with the shape and atoms relaxed, at 0 K", "program": "dft", "known_error": "In our tests of r²SCAN on nine mostly stiff crystals without moments, the gap's dE/d ln V was on average 1.0 eV from the measured one and its dE/dP 7 meV per GPa, though a soft crystal's error per GPa can be many times that."}, "notes": ["The slopes leave out spin–orbit coupling, which can change them.", "The remaining notes are on the crystal's structure and ground state.", "The gap in r²SCAN+rVV10 is typically 20 to 30% too narrow, by our tests."], "caution": "Some of these results are doubtful; see the notes after them.", "structure": {"origin_choice": 2, "cell": {"a": 7.666, "c": 12.523}, "sites": [["Ga", "4c", 0.25, 0.75, 0.75], ["Ga", "4d", 0.25, 0.75, 0], ["Sb", "4e", 0.25, 0.25, 0.128], ["Se", "16k", 0.0746, 0.585, 0.126]], "relaxed_in": "r²SCAN+rVV10", "starting_structure": "a guess, made by putting other elements into another crystal's structure, and relaxing or resizing it with learned potentials"}, "values": {"gap_slope_with_pressure_meV_per_GPa": null, "gap_slope_with_log_volume_eV": null, "least_direct_gap_slope_with_log_volume_eV": -0.37, "hydrostatic_bulk_modulus_GPa": 25.9}, "ground_state": {"method": "r²SCAN+rVV10", "program": "dft", "energy_above_hull_meV_per_atom": 0, "band_gap_eV": 2.04, "band_gap_with_spin_orbit_eV": 1.97, "magnetic_order": "none"}, "notes_on_the_results": {"notes": ["With 2% less and more volume (steps of 0.02 in ln V), and the shape and atoms relaxed, the pressure changes by +0.54 and −0.49 GPa, which is a bulk modulus of 25.9 GPa. Each 1% of volume changes a by 0.41% and c by 0.18%.", "The r²SCAN+rVV10 gap changes by −1 meV when squeezed and by −8 meV when stretched. Those make no single slope. The squeezed side alone gives a dE/d ln V of 0.04 eV and the stretched side −0.39, and neither counts as a result.", "The least direct gap changes by +7 meV when squeezed and by −8 meV when stretched, so its dE/d ln V is −0.37 eV and its dE/dP is 14.4 meV per GPa.", "A slope of under 1 eV in the volume is within the method's error, so even its sign is unsure."]}, "run_times": {"this_property": ["r²SCAN+rVV10 relaxation in a fixed cell, 5 runs (28 atoms, 75 k-points): from 12 s (1 step) to 42 s (5 steps) on 16 vCPUs (Intel Xeon), summing to 2.0 min.", "r²SCAN+rVV10 single point with band energies, 3 runs (28 atoms, 18 k-points, bands at 23 k-points): 17 to 24 s each on 16 vCPUs (Intel Xeon), summing to 60 s.", "Together these used 48 vCPU-minutes."]}}